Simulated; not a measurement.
{"formula": "HfZr3O8", "space_group": "P1", "property": "point defect", "of": {"defect": "O vacancy", "site": ["O", "1a", 0.3392, 0.361, 0.4006]}, "method": {"name": "HSE06 supercell at one k-point, with the atoms relaxed from where r²SCAN left them after a search in PBEsol, and corrected for its size, with r²SCAN's changes of energy in a larger supercell of 192 atoms", "program": "VASP 6.6.1, with our DFT code for the band gap and the permittivities, and pydefect 0.10.1 for the correction", "known_error": "Seven anion vacancies' levels were 0.5 eV from measured ones on average; those tests had no larger supercell and no relaxation in the hybrid."}, "notes": ["An element's sites are numbered in the order in which the structure lists them.", "The remaining notes are on the crystal's structure and ground state.", "The gap in r²SCAN is typically 20 to 30% too narrow, by our tests."], "caution": "Some of these results are doubtful; see the notes after them.", "values": {"host_band_gap_eV": 5.56, "stable_charges": [2, 1, 0, -2], "further_charges_may_be_stable": true, "transition_levels": [{"charges": "+2/+1", "above_valence_band_eV": 3.65, "below_conduction_band_eV": 1.91}, {"charges": "+1/0", "above_valence_band_eV": 4.08, "below_conduction_band_eV": 1.48}, {"charges": "0/-2", "above_valence_band_eV": 5.03, "below_conduction_band_eV": 0.52}], "capture_of_a_carrier": {"charge_before": 1, "captures": "hole", "zero_phonon_line_eV": 3.65, "relaxation_energy_eV": 1.11, "mean_phonon_energy_meV": 54, "huang_rhys_factor": 20.4, "classical_barrier_to_nonradiative_capture_eV": 1.45, "emission_peak_if_radiative_eV": 2.54, "emission_width_at_300_K_eV": 0.65}}, "structure": {"cell": {"a": 5.062, "b": 5.088, "c": 5.276, "alpha": 89.92, "beta": 89.98, "gamma": 89.85}, "sites": [["Hf", "1a", 0, 0, 0], ["Zr", "1a", 0.0015, 0.4996, 0.5627], ["Zr", "1a", 0.534, 0.9992, 0.501], ["Zr", "1a", 0.5339, 0.4999, 0.0624], ["O", "1a", 0.1996, 0.8585, 0.6688], ["O", "1a", 0.2, 0.3551, 0.8999], ["O", "1a", 0.3337, 0.8597, 0.1672], ["O", "1a", 0.3392, 0.361, 0.4006], ["O", "1a", 0.732, 0.7508, 0.8025], ["O", "1a", 0.7329, 0.2495, 0.7626], ["O", "1a", 0.8059, 0.7519, 0.3005], ["O", "1a", 0.807, 0.2502, 0.261]], "relaxed_in": "r²SCAN", "starting_structure": "an ordered model of a disordered alloy, made by putting other elements into a structure from the Materials Project or the Crystallography Open Database and relaxing it with the learned potential PET-OMat"}, "ground_state": {"method": "r²SCAN", "program": "our DFT code", "energy_above_hull_meV_per_atom": 18, "magnetic_order": "none"}, "notes_on_the_results": {"notes": ["Charges from +2 to −2 were calculated, in a supercell of 96 atoms whose images lie 10.6 Å apart. There, at one mean-value k-point, away from Γ, VASP relaxed 32 defect structures with PBEsol, and then, with r²SCAN, the best at each charge that the defect held. A relaxation stops, often at its first step in the second functional, once it is predicted to gain under 4 meV more in the first or 8 meV in the second, and that gain is counted. One that runs out of steps may have up to 50 meV left. The size correction (after Kumagai and Oba) uses a static permittivity of 21 to 27 by axis. Each of three sites of O had its own search through the charges. The numbers here are for the site O4, on which the defect costs least in r²SCAN, to within 0.1 eV, in mid-gap. Of the eight sites that O has, only three were calculated.", "VASP then relaxed the perfect cell and five of the defect's structures in HSE06, on the same lattice. The perfect cell's atoms moved by up to 0.02 Å, which gained 0.04 eV, and the defect's structures were given the same moves beforehand. The valence-band top is the perfect cell's highest level, moved by r²SCAN's step from its k-point to the true top. The gap of 5.56 eV is HSE06's by our DFT code on r²SCAN's structure, plus the 0.02 eV by which relaxing widened it at the cell's k-point. These values leave out spin–orbit coupling, which hardly changes the ground state's gap.", "With r²SCAN, VASP also relaxed the states that are stable or nearly so in a larger supercell, of 192 atoms whose images lie 14.3 Å apart, and corrected them likewise. That changed their energies by −0.02 eV at +2, 0.00 eV at +1, 0.00 eV at 0, +0.01 eV at −1 and +0.05 eV at −2. HSE06 wasn't run in that cell, and its energies at those charges are given the same changes.", "As the Fermi level rises through the gap, the defect's charge goes from +2 to +1, then 0, then −2. (+2/+1) lies 3.65 eV above the valence-band top and 1.91 eV below the conduction-band bottom. (+1/0) lies 4.08 eV above the valence-band top and 1.48 eV below the conduction-band bottom. (0/−2) lies 5.03 eV above the valence-band top and 0.52 eV below the conduction-band bottom. It takes more than one electron at once, but there the charge −1 lies 0.00 eV higher, so near that a negative U isn't shown.", "Counting from the valence-band top, the study from r²SCAN's energies, in HSE06's gap of 5.54 eV on r²SCAN's structure, has (+2/+1) at 3.49 eV; (+1/0) at 4.01 eV; (0/−1) at 4.88 eV; (−1/−2) at 4.95 eV.", "At a charge of +2, its 3 nearest Zr (at first 2.04 to 2.16 Å away) move about 0.25 Å outwards. At a charge of +1, with one unpaired electron and 68% of the atoms' spin on three Zr, its 3 nearest Zr (at first 2.04 to 2.16 Å away) move about 0.1 Å outwards. At a charge of 0, its 3 nearest Zr (at first 2.04 to 2.16 Å away) move by under 0.05 Å on average. At a charge of −2, its 3 nearest Zr (at first 2.04 to 2.16 Å away) move about 0.15 Å inwards.", "The defect's own relaxation in HSE06 gained 0.01 eV at +2, 0.00 eV at +1, 0.01 eV at 0, 0.02 eV at −1 and 0.02 eV at −2.", "At a charge of +1 the defect can capture a hole from the valence-band top, which frees 3.65 eV. The atoms then move, by 2.7 amu^½ Å in mass-weighted distance, and give 1.11 eV to phonons, so the emission peaks at 2.54 eV. Of that relaxation, 0.32 eV is the correction for the cell's size, mostly for the ions' polarisation beyond it. The motion and its forces are only those within the cell. By the forces that set off that motion, the phonons' mean energy is 54 meV, and so the Huang–Rhys factor is 20. That makes the band 0.58 eV wide at half its height in the cold, and 0.65 eV at 300 K. The two states' parabolas cross 1.5 eV up, which is the classical barrier to capture without light. Any error in HSE06's gap passes into these energies. Stiff modes rule the phonons' mean energy, so the Huang–Rhys factor is a lower bound. In our one test, HSE06 put the emission of C in GaN 0.6 eV too low.", "The levels on the other sites are only for information, and are from r²SCAN's energies in the first supercell, counted from HSE06's valence-band top. On O7 it costs 0.03 eV less in mid-gap, and has (+2/+1) at 3.49 eV; (+1/0) at 3.78 eV; (0/−1) at 4.90 eV; (−1/−2) at 5.13 eV. On O6 it costs 0.01 eV less in mid-gap, and has (+2/+1) at 3.52 eV; (+1/0) at 3.76 eV; (0/−1) at 4.93 eV; (−1/−2) at 5.19 eV. Another site is within 0.1 eV of the cheapest somewhere in the gap, and its donor level may differ from the reported site's by over 0.25 eV, so the real crystal may have both sites' levels.", "HSE06 often makes so wide a gap too narrow, by a few tenths of an eV or, in the widest, by over 2 eV, so levels may lie further from one edge or both than is given, and one just inside the true gap may be missed."]}, "run_times": {"this_property": ["Our DFT code, r²SCAN single point (12 atoms, 72 k-points): 7 s on 4 vCPUs (AMD EPYC 9R45).", "Our DFT code, HSE06 single point with band energies (12 atoms, 36 k-points, bands at 8 k-points): 76 s on 16 vCPUs (AMD EPYC).", "Our DFT code, r²SCAN single point with band energies (12 atoms, 128 k-points, bands at 4 k-points): 14 s on 4 vCPUs (Intel Xeon 6975P-C).", "Our DFT code, r²SCAN DFPT Γ-point phonons, permittivity and Born charges with their ground state (12 atoms, 72 k-points, further k-points of its own for the field's response): 3.4 min on 4 vCPUs (Intel Xeon Platinum 8259CL).", "pydefect, finite-size charge corrections, 48 runs: 2 to 3 s each on 4 vCPUs, summing to 2.0 min.", "Its runs, timed or not, include those on the perfect crystal, and the semilocal search for the defect's structures."]}}